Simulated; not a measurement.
{"formula": "Ba2CoWO6", "space_group": "Fm-3m", "property": "dielectric response", "method": {"name": "PBEsol+U (U = 3.32 eV on Co and 6.2 eV on W) perturbation theory, at 0 K, in its magnetic order and averaged over that order's domains", "program": "dft", "known_error": "In our tests of PBEsol on magnetic insulators, nearly all with a U, the electronic permittivity was typically 17% above the measured one (17 crystals, whose mean errors ran from 5 to 40%), and the static one typically 15% off, mostly too high, and at worst by about 43% (19, many measured at room temperature)."}, "notes": ["The indices and the reflectance, at normal incidence, hold well below the gap and above the vibrations, and the polarisability is by Clausius and Mossotti's relation.", "Tensors have x along a and y in the plane of a and b, and a Born tensor is that of the atom at its site's listed position, with a row for each direction of the field.", "The listed frequencies are harmonic, at Γ and transverse, with each degenerate set given once. Stability away from Γ wasn't calculated.", "The values leave out spin–orbit coupling.", "The remaining notes are on the crystal's structure and ground state.", "In our tests on oxides, the gap in r²SCAN with a U missed measured ones by 0.5 eV on average, and was about as often too wide as too narrow.", "r²SCAN+U can choose the wrong magnetic order, or give one to a crystal that really has none."], "caution": "Some of these results are doubtful; see the notes after them.", "values": {"static_permittivity": 23.8, "electronic_permittivity": 5.3, "ionic_permittivity": 18.5, "refractive_index": 2.3, "principal_refractive_indices": [2.301, 2.301, 2.301], "birefringence": 0.0, "reflectance_below_the_gap": 0.155, "electronic_polarisability_Å3_per_formula_unit": 18.5, "static_permittivity_tensor": [[23.8, 0, 0], [0, 23.8, 0], [0, 0, 23.8]], "electronic_permittivity_tensor": [[5.3, 0, 0], [0, 5.3, 0], [0, 0, 5.3]], "born_charges_e": [{"site": "Ba", "mean": 2.88}, {"site": "Co", "mean": 2.79}, {"site": "W", "mean": 7.36}, {"site": "O", "mean": -2.65, "tensor": [[-4.24, 0, 0], [0, -1.86, 0], [0, 0, -1.86]]}], "infrared_active_frequencies_cm-1": [126, 210, 299, 574], "permittivity_that_each_adds": [5.96, 4.92, 6.07, 1.57], "other_optical_frequencies_cm-1": [113, 115, 255, 412, 556, 806], "highest_polar_longitudinal_frequency_cm-1": 699}, "measured": ["The measured highest Raman-active phonon that isn't an LO mode is 800 cm⁻¹, by Raman scattering (Liegeois-Duyckaerts and Tarte, Spectrochimica Acta Part A, 1974).", "A measured frequency includes anharmonicity, which a harmonic one leaves out, and a mode that the measurement doesn't see can lie higher.", "Measured on Ba(Co0.5W0.5)O3 (alloy, Fm-3m): static permittivity 19 (ceramic, at microwave frequency)."], "structure": {"cell": {"a": 8.125}, "sites": [["Ba", "8c", 0.25, 0.25, 0.25], ["Co", "4a", 0, 0, 0], ["W", "4b", 0.5, 0.5, 0.5], ["O", "24e", 0.2627, 0, 0]], "relaxed_in": "r²SCAN+U (U = 2.3 eV on Co and 3 eV on W)", "starting_structure": "a measured one from the Crystallography Open Database"}, "ground_state": {"method": "r²SCAN+U", "program": "dft", "energy_above_hull_meV_per_atom": 0, "magnetic_order": "antiferromagnetic"}, "notes_on_the_results": {"notes": ["Perturbation theory here doesn't take r²SCAN+U with spin, so the crystal was relaxed again in PBEsol+U, with a U of 3.32 eV on Co and 6.2 eV on W. These results are for that crystal, and the structure that is given is the one from which it began. The new cell is 2.0% smaller, and its gap on the k-mesh is 2.23 eV.", "Of the 18.5 that the ions add to the mean permittivity, 6.07 comes from the vibration at 299 cm⁻¹ (kinetic energy 60% O and 38% W), 5.96 from that at 126 cm⁻¹ (55% Ba, 23% W and 15% O) and 4.92 from that at 210 cm⁻¹ (81% Co and 13% O). The polar vibrations' mean frequency, weighted by what each adds and taken over inverse squares, is 182 cm⁻¹.", "The lowest optical vibration's kinetic energy is 100% O, and the highest one's 100% O.", "The structure's symmetry forbids piezoelectricity."]}, "run_times": {"this_property": ["PBEsol+U single point, 4 runs (20 atoms, spin-polarised): from 9 s (24 k-points, light settings) to 62 s (32 k-points) on 4 vCPUs (AMD EPYC), summing to 1.9 min.", "PBEsol+U search for the lowest filling of the orbitals, 2 runs (20 atoms, 15 k-points, spin-polarised, light settings): 7 to 72 s each on 4 vCPUs (AMD EPYC).", "PBEsol+U relaxation, 2 runs (20 atoms, spin-polarised): 41 s (160 k-points, 2 steps) and 64 s (32 k-points, 12 steps) on 16 vCPUs (AMD EPYC).", "PBEsol+U single point with band energies, 4 runs (20 atoms, 160 k-points, spin-polarised): from 20 s (bands at 27 k-points) to 35 s (bands at 53 k-points) on 16 vCPUs, summing to 1.9 min.", "PBEsol+U DFPT Γ-point phonons, permittivity and Born charges with their ground state (20 atoms, 64 k-points, 64-point k-mesh for the field's response in a reduced basis, spin-polarised): 39 min on 16 vCPUs (Intel Xeon).", "Together these used 12 vCPU-hours."]}}